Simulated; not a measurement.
{"formula": "Ba4MgAg", "space_group": "P4/mmm", "property": "electric field gradients and quadrupole couplings", "method": {"name": "r²SCAN", "program": "dft", "known_error": "These runs use the DFT code's usual PAW data, as the ground state did."}, "notes": ["The gradients are for atoms at rest. Vzz is the tensor's principal value of largest size. A coupling is the size of eQVzz/h, for the isotope's tabulated quadrupole moment Q (Stone, IAEA, INDC(NDS)-0833, 2021). A site's number counts its element's sites in the structure's order.", "The gradients are those of the magnetic state, whose order, uneven filling of the orbitals or slight distortion can give a site a gradient or an asymmetry that the structure's symmetry forbids. Where it makes a site's atoms differ, the largest is given. An NQR line leaves out the hyperfine field of that order, which would split it.", "The remaining notes are on the crystal's structure and ground state.", "r²SCAN can give a metal moments that are too large, or that the real one lacks, and can choose the wrong order."], "caution": "Some of these results are doubtful; see the notes after them.", "values": {"sites": {"Ba1": {"Vzz_1e21_V_per_m2": -0.53, "asymmetry": 0.0, "isotope": "137Ba", "quadrupole_coupling_size_MHz": 3.0, "highest_NQR_line_MHz": 1.5}, "Ba2": {"Vzz_1e21_V_per_m2": -3.97, "asymmetry": 0.0, "isotope": "137Ba", "quadrupole_coupling_size_MHz": 22.6, "highest_NQR_line_MHz": 11.3}, "Mg": {"Vzz_1e21_V_per_m2": 0.07, "asymmetry": 0.0, "Vzz_axis": "along c", "isotope": "25Mg", "quadrupole_coupling_size_MHz": 0.325, "highest_NQR_line_MHz": 0.097}, "Ag": {"Vzz_1e21_V_per_m2": 1.33, "asymmetry": 0.0}}}, "structure": {"cell": {"a": 4.221, "c": 15.978}, "sites": [["Ba", "2g", 0, 0, 0.3788], ["Ba", "2h", 0.5, 0.5, 0.1411], ["Mg", "1a", 0, 0, 0], ["Ag", "1d", 0.5, 0.5, 0.5]], "relaxed_in": "r²SCAN", "starting_structure": "a calculated one from the Alexandria database"}, "ground_state": {"method": "r²SCAN", "program": "dft", "energy_above_hull_meV_per_atom": null, "magnetic_order": "ferromagnetic", "kind_of_order_is_decided_in_this_method": false}, "notes_on_the_results": {"notes": ["At Mg, a coarser mesh of k-points changes the gradient by 8%.", "At Ba1, Ba2 and Ag, a coarser mesh of k-points may change the gradient by up to a quarter, or by 0.04 × 10²¹ V/m² where it is small.", "The remaining notes are on the crystal's structure and ground state.", "The magnetic order is undecided, since no order with opposed spins was tried.", "We don't give the energy above the hull, which is in doubt."]}, "run_times": {"this_property": ["r²SCAN single point with electric field gradients (6 atoms, 1,452 k-points, spin-polarised): 6.4 min on 4 vCPUs (Intel Xeon).", "r²SCAN single point with electric field gradients on a coarser k-mesh as a check (6 atoms, 676 k-points, spin-polarised): 2.8 min on 4 vCPUs (Intel Xeon).", "Together these used 37 vCPU-minutes."]}}